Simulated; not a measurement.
{"formula": "C30H30Gd2N2O16", "space_group": "P-1", "property": "refractive index and optical absorption", "method": {"name": "r²SCAN+rVV10 by independent particles, moved to HSE06's gap, without excitons, local fields, phonons or spin–orbit coupling", "program": "dft", "known_error": "We have no test on magnets, and in our tests on 54 other crystals with direct gaps over 1.2 eV, it missed the refractive index measured below the gap by 3% on average."}, "notes": ["In a magnet one shift for all transitions is crude, and those within an ion's own shell, which colour many such crystals, are missing. r²SCAN+rVV10 misplaces the f levels of Gd, so the transitions from or to them are unreliable.", "Coordinates of k are in the reciprocal axes of the conventional cell.", "The remaining notes are on the crystal's structure and ground state.", "The gap in r²SCAN+rVV10 is typically 20 to 30% too narrow, by our tests.", "r²SCAN+rVV10 can choose the wrong magnetic order, or give one to a crystal that really has none."], "caution": "The crystal's structure or ground state is in some doubt; see the notes after the results.", "values": {"refractive_index_at_long_wavelengths": 1.72, "electronic_permittivity": 2.95, "refractive_index_at_589_nm": 1.76, "refractive_index_at_589_nm_by_polarisation": {"at 44° from c": 1.73, "nearly perpendicular to the bc plane": 1.76, "at 16° from b": 1.79}, "birefringence_at_long_wavelengths": 0.057, "birefringence_at_589_nm": 0.064, "abbe_number": 25, "onset_of_direct_absorption_at_1_per_μm_eV": 4.45, "onset_above_band_gap_eV": 0.03, "onset_of_direct_absorption_at_10_per_μm_eV": 4.81, "direct_absorption_at_589_nm_per_μm": 0, "efficiency_of_an_ideal_solar_cell_0.5_μm_thick_by_direct_absorption_percent": 0.0}, "structure": {"cell": {"a": 8.661, "b": 10.228, "c": 10.666, "alpha": 62.43, "beta": 70.75, "gamma": 82.2}, "sites": [["N", "2i", 0.1371, 0.2311, 0.2807], ["H", "2i", 0.1028, 0.8494, 0.6139], ["H", "2i", 0.0447, 0.3192, 0.8995], ["H", "2i", 0.0072, 0.129, 0.5092], ["H", "2i", 0.0607, 0.6947, 0.5939], ["H", "2i", 0.0757, 0.4054, 0.6161], ["H", "2i", 0.0738, 0.1427, 0.1619], ["H", "2i", 0.1341, 0.1522, 0.7313], ["H", "2i", 0.2273, 0.4108, 0.6675], ["H", "2i", 0.2855, 0.1812, 0.1096], ["H", "2i", 0.2385, 0.6354, 0.9681], ["H", "2i", 0.2885, 0.9563, 0.8874], ["H", "2i", 0.1938, 0.0256, 0.2773], ["H", "2i", 0.3524, 0.3507, 0.156], ["H", "2i", 0.4665, 0.742, 0.6974], ["H", "2i", 0.5221, 0.9457, 0.7446], ["Gd", "2i", 0.3688, 0.5648, 0.3433], ["C", "2i", -0.014, 0.2021, 0.4028], ["C", "2i", 0.0229, 0.3991, 0.9429], ["C", "2i", 0.0761, 0.0852, 0.8488], ["C", "2i", 0.0868, 0.8904, 0.0861], ["C", "2i", 0.1336, 0.5776, 0.9815], ["C", "2i", 0.1563, 0.4758, 0.9244], ["C", "2i", 0.1621, 0.9764, 0.935], ["C", "2i", 0.1797, 0.7693, 0.1751], ["C", "2i", 0.1744, 0.1398, 0.2034], ["C", "2i", 0.2425, 0.3316, 0.2512], ["C", "2i", 0.3237, 0.4461, 0.8466], ["C", "2i", 0.4395, 0.7669, 0.4411], ["C", "2i", 0.483, 0.8548, 0.6112], ["C", "2i", 0.4718, 0.8863, 0.4726], ["C", "2i", 0.5121, 0.9681, 0.6379], ["O", "2i", 0.1097, 0.6889, 0.3124], ["O", "2i", 0.1799, 0.4566, 0.5848], ["O", "2i", 0.2191, 0.4009, 0.3258], ["O", "2i", 0.3255, 0.7477, 0.1131], ["O", "2i", 0.3419, 0.3624, 0.7839], ["O", "2i", 0.3755, 0.8008, 0.3405], ["O", "2i", 0.4455, 0.5047, 0.8422], ["O", "2i", 0.4752, 0.6337, 0.5156]], "relaxed_in": "r²SCAN+rVV10", "starting_structure": "a measured one from the Crystallography Open Database"}, "ground_state": {"method": "r²SCAN+rVV10", "program": "dft", "energy_above_hull_meV_per_atom": 147, "magnetic_order": "ferromagnetic", "kind_of_order_is_decided_in_this_method": false}, "notes_on_the_results": {"notes": ["Every transition is moved up by 0.92 eV, which makes the least direct gap 4.43 eV, as in HSE06. That is also its band gap, to within 0.02 eV.", "The transition across r²SCAN+rVV10's least direct gap, at the zone-boundary point k = (0.5, 0, 0.5), is weak: its Kane energy 2|p|²/m is 0.07 eV, as a mean over polarisations. That is summed over the 2 transitions within about 0.03 eV of the lowest. The first transition at that point whose mean Kane energy is 1 eV or more lies 0.44 eV higher.", "Some polarisation reaches 1 per μm at 4.43 eV, and at 4.68 eV all of them do, a spread of 0.25 eV. The first polarisation lies at 33° from c and the last at 7° from c, 33° apart.", "Up to 11 eV, the mean ε₂, smoothed by 0.1 eV, has peaks of 4.9 at 5.1 eV, 3.9 at 6.4 eV, 0.90 at 7.5 eV and 1.7 at 10.0 eV.", "The onsets share the error of HSE06's gap. In our tests on crystals other than halides to which it gave 4 to 6 eV, HSE06 missed 14 measured band gaps by 0.4 eV on average, nearly always too narrow, and 28 edges of absorption by as much, either way.", "The remaining notes are on the crystal's structure and ground state.", "Its volume ends 6% smaller than in the measured structure from which it began.", "The magnetic order is undecided, since the lowest states are too close to rank with confidence."]}, "run_times": {"this_property": ["HSE06 single point with band energies (80 atoms, 8 k-points, bands at 4 k-points, spin-polarised): 79 s on 32 vCPUs (AMD EPYC).", "r²SCAN+rVV10 single point with independent-particle optics (80 atoms, 60 k-points, 369 bands, k·p interpolation between the k-points, spin-polarised): 4.7 min on 16 vCPUs (AMD EPYC).", "r²SCAN+rVV10 single point with independent-particle optics, with its SCF unconverged (80 atoms, 60 k-points, 1 k-point for the optics, 144 empty bands, spin-polarised): 19 min on 16 vCPUs (AMD EPYC).", "r²SCAN+rVV10 single point with independent-particle optics (80 atoms, 60 k-points, 1 k-point for the optics, 144 empty bands, spin-polarised): 6.2 min on 16 vCPUs (AMD EPYC).", "Together these used 8.7 vCPU-hours."]}}